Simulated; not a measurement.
{"formula": "Sc6SeO12", "space_group": "R-3", "property": "spin–orbit splittings at the band edges", "method": {"name": "r²SCAN with spin–orbit coupling", "program": "dft", "known_error": "In our tests on 11 semiconductors with no atom heavier than tellurium, r²SCAN's split-off energies were typically 5% under the measured ones (in Carrier and Wei, arXiv:cond-mat/0403409), while its gaps are usually too narrow, and its spin splittings have had only one test against measurement (Sakano et al., arXiv:1205.3005)."}, "notes": ["The bands, and so the gap, were made self-consistent with spin–orbit coupling, with no atom moved.", "The crystal has an inversion, which with time reversal keeps every level twofold, so no band's spins are split.", "Coordinates of k are in the reciprocal axes of the conventional cell.", "The remaining notes are on the crystal's structure and ground state.", "The gap in r²SCAN is typically 20 to 30% too narrow, by our tests."], "structure": {"cell": {"a": 9.091, "c": 8.712}, "sites": [["Sc", "18f", 0.0406, 0.2545, 0.6417], ["Se", "3a", 0, 0, 0], ["O", "18f", 0.0283, 0.2225, 0.3993], ["O", "18f", 0.0399, 0.1841, 0.8875]], "relaxed_in": "r²SCAN", "starting_structure": "a calculated one from the Alexandria database"}, "values": {"r²SCAN_gap_without_the_coupling_eV": 3.35, "r²SCAN_gap_with_the_coupling_eV": 3.35, "valence_top_at": "near k = (0.22, 0.53, 0.14)", "conduction_bottom_at": "Γ", "valence_spin_splitting_meV": 0, "valence_spin_splitting_coefficient_α_eV_Å": 0, "conduction_spin_splitting_meV": 0, "conduction_spin_splitting_coefficient_α_eV_Å": 0}, "ground_state": {"method": "r²SCAN", "program": "dft", "energy_above_hull_meV_per_atom": 2, "magnetic_order": "none"}, "notes_on_the_results": {"notes": ["Without the coupling, neither edge is a threefold level that lies clear of the other bands, so no split-off energy is given."]}, "run_times": {"this_property": ["r²SCAN+SOC single point with band energies (19 atoms, 54 k-points, with a search for the band edges over many further k-points): 13 s on 16 vCPUs (AMD EPYC)."]}}